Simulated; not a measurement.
{"property": "XPS core-level shifts at a defect", "host": "monoclinic HfO₂", "formula": "HfO2", "space_group": "P2_1/c", "defect": "Sn on a site of Hf next to a vacancy of O", "symbol": "Sn_Hf–v_O(-2)", "charge": -2, "series": ["Core-level shifts of Sn in monoclinic HfO₂", "Core-level shifts of the host's atoms around a guest on a site of Hf next to a vacancy of O in monoclinic HfO₂"], "method": "Every value is calculated by DFT, and not measured, in the plane-wave PAW program VASP 6.6.1. The cell has 144 sites, on a lattice from r²SCAN in our DFT code, with one mean-value k-point, a cutoff of 410 eV and the PAW files Hf_sv_GW, O and Sn_d. The start is the lowest state of this charge in an earlier search of many sites, shapes and spins, in r²SCAN and HSE06. Its relaxation is in the meta-GGA r²SCAN, as a closed shell. That state's bonds, charges and core levels are used to choose at most three atoms, within 5.5 Å of the defect. On that structure, r²SCAN, the screened hybrid HSE06 and the GGA PBEsol give each one's binding energy as the difference of two total energies (ΔSCF), without and with a whole core hole. Its electron leaves the cell, the valence electrons relax, and the atoms and the other core electrons are held. The hole has no spin, and there is no spin–orbit coupling. Such an energy holds a constant of the PAW file, so only its shift is given, from a reference in the same supercell. Our own code aligns each cell with the perfect one by its far atoms' core levels, and takes out the potential of a charged defect's images, as Kumagai and Oba's point charges (Phys. Rev. B 89, 195205) in the crystal's calculated static permittivity. Bader charges are from critic2, with the smooth valence density summed in the whole density's basins, so they can differ from all-electron ones. The warm-ups start from neutral atoms' density, which in a charged cell draws a harmless warning from VASP's mixer (BRMIX).", "definitions": "A positive shift is to a higher binding energy. It's that between two peaks of one sample, with one Fermi level, in the limit of few defects. A defect that moves the Fermi level also moves all the peaks together, which isn't counted. A charged defect's own potential is counted, with no screening by free carriers or by a nearby defect of the other sign. The initial-state part is from the Kohn–Sham core level in the ground state, and the screening part is the rest, which is negative where the electrons screen the hole better than at the reference. The final state is the one that an SCF with a closed shell reached, and there are no satellites, widths or intensities. Few atoms lie beside a dilute defect, so a shift doesn't show that its peak could be seen. A small v is a vacancy.", "lab_check": "This method missed its lab check, whose mark was a mean miss of 25%. On 36 shifts of a host's atom with one or two known bonds changed, r²SCAN's mean miss was 0.63 eV, or 56% of the measured shifts' mean size (59% in HSE06 and 52% in PBEsol). Of the 34 that were measured at 0.3 eV or more, it gave 33 the right sign and 1 almost no shift, but it gave the smaller shift of Si–H in silicon the wrong sign. All are lines of O, C, Si, Ge or As, so no metal's line was checked, and none was measured at a lone defect in a bulk crystal. They are of the same bond at a surface, at an interface or in a film, where its strain, screening and charge differ. Our shift was too large in 13 of the 14 where our defect was charged (mostly O–H), and too small in 15 of the 22 where it was neutral. On 6 shifts between two forms of a guest, mostly in heavily doped or implanted samples, r²SCAN's mean miss was 2.55 eV (89%), with every sign right. Most of that miss is from two shifts in SiO₂ between forms of opposite charge, which it made about 2.5 times too large.", "known_error": "In our tests in r²SCAN, a cell about twice as large moved 35 shifts at 16 charged defects by a mean 0.02 eV (1.5% of their mean size) and at most 0.08, and 12 shifts at 6 neutral ones by a mean 0.04 eV (6%) and at most 0.15, at a deep defect in silicon. A cutoff of 600 eV with harder PAW files for the light elements moved 20 shifts by a mean 0.01 eV (0.7%). Like atoms' core levels in the perfect cells differ by up to 0.04 eV, and mostly by under 0.01, so a shift of under 0.1 eV means little. Searching 61 defects again, with three times the random moves, found a lower state at 7 of their 183 stable charges (4%).", "notes": ["Any electrons in the empty site are counted in its neighbours' Bader charges, and can be shared out unevenly among like atoms, so only their sum is reliable.", "In our tests on a few gas molecules, this PAW file for Hf, with its frozen core, made Hf 4f shifts from the HfO₂ molecule's line about 0.3 eV (19%) larger than all-electron ΔSCF's in PySCF."], "lines": [{"line": "Sn 3d", "atom": "Sn1", "which": "the defect's own Sn", "neighbours_in_r²SCAN": "4 O at 2.16 to 2.60 Å", "Bader_charge_in_r²SCAN_e": 0.79, "against": "the line of Sn_Hf(0) in the same crystal", "shift_eV": {"r²SCAN": -3.01, "HSE06": -3.14, "PBEsol": -2.75}, "agreement_between_methods": "The three methods agree on the sign. They span 0.39 eV, or 13% of their mean size.", "parts_in_r²SCAN_eV": {"initial_state": -2.38, "screening": -0.63}, "alignment_and_images_included_in_r²SCAN_eV": -0.39, "reference_sites_in_r²SCAN": [{"neighbours": "7 O at 2.04 to 2.39 Å", "Bader_charge_e": 2.56}]}, {"line": "O 1s", "atom": "O3", "which": "the O whose bonds the defect changes most, or one of several such, which is on or near a site of its own, 2.2 Å from the nearest part of the defect", "neighbours_in_r²SCAN": "2 Hf at 1.98 to 2.08 Å and 1 Sn at 2.16 Å", "Bader_charge_in_r²SCAN_e": -1.29, "against": "the line of O on the same kind of site in the perfect crystal", "shift_eV": {"r²SCAN": -0.92, "HSE06": -0.97, "PBEsol": -0.86}, "shift_from_the_mean_line_of_all_its_sites_eV": {"r²SCAN": -1.16, "HSE06": -1.23, "PBEsol": -1.1}, "agreement_between_methods": "The three methods agree on the sign. They span 0.11 eV, or 12% of their mean size.", "parts_in_r²SCAN_eV": {"initial_state": -0.68, "screening": -0.24}, "alignment_and_images_included_in_r²SCAN_eV": -0.35, "reference_sites_in_r²SCAN": [{"share": 0.5, "neighbours": "4 Hf at 2.14 to 2.25 Å", "Bader_charge_e": -1.35, "shift_from_the_mean_eV": 0.24}, {"is_this_atom's": true, "share": 0.5, "neighbours": "3 Hf at 2.04 to 2.14 Å", "Bader_charge_e": -1.29, "shift_from_the_mean_eV": -0.24}]}, {"line": "Hf 4f", "atom": "Hf2", "which": "the Hf whose bonds the defect changes most, or one of several such, which is on or near a site of its own, 2.0 Å from the nearest part of the defect", "neighbours_in_r²SCAN": "6 O at 2.05 to 2.27 Å", "Bader_charge_in_r²SCAN_e": 2.36, "against": "the line of Hf in the perfect crystal", "note": "With the hole the lowest empty level lies only 0.12 eV in r²SCAN and 0.02 eV in PBEsol above the highest filled one, at this k-point. So some charge may have fallen towards that hole, or another final state may lie close by, and this shift is less sure.", "shift_eV": {"r²SCAN": -0.85, "HSE06": -0.86, "PBEsol": -0.7}, "agreement_between_methods": "The three methods agree on the sign. They span 0.16 eV, or 20% of their mean size.", "parts_in_r²SCAN_eV": {"initial_state": -0.2, "screening": -0.65}, "alignment_and_images_included_in_r²SCAN_eV": -0.35, "reference_sites_in_r²SCAN": [{"neighbours": "7 O at 2.04 to 2.25 Å", "Bader_charge_e": 2.65}]}], "structure_in_r²SCAN": {"shape": "One Sn lies 0.59 Å from a 7-fold site of Hf, with 4 O at 2.16 to 2.60 Å. A 3-fold site of O is empty, 1.47 Å from the Sn. The empty site of O is of kind 2 of 2, which has 3 Hf at 2.04 to 2.14 Å in the perfect crystal.", "largest_force_eV_per_Å": 0.04, "triplet_above_the_closed_shell_at_this_structure_and_k_point_eV": 0.64, "nearest_and_most_shifted_atoms": {"columns": "atom, x, y and z (Å from the defect's middle), Bader charge (e), and initial-state shift (eV; Hf 4f, O 1s and Sn 3d) from its own site in the perfect crystal, or for one of the defect's own atoms from its reference", "rows": ["Sn1 -0.599 0.406 -0.134 +0.79 -2.38", "Hf2 1.769 -1.895 -0.540 +2.36 -0.20", "O3 0.104 2.307 -0.883 -1.29 -0.68", "O4 -0.299 1.325 1.846 -1.29 -0.41", "Hf5 1.400 0.245 2.110 +2.37 -0.68", "O6 2.901 -0.895 1.070 -1.38 -0.11", "O7 -1.951 -0.996 -1.767 -1.31 -0.92", "O8 -2.362 -1.031 1.127 -1.32 -0.71", "O9 0.991 -1.220 -2.407 -1.31 -0.17", "O10 0.017 -2.923 -0.794 -1.31 -0.21", "O11 0.185 -1.289 2.705 -1.32 -0.20", "O12 -2.375 1.837 -1.941 -1.32 -0.97", "O13 -2.871 1.897 0.996 -1.32 -1.01", "O14 2.445 1.820 0.858 -1.37 -0.30", "O15 3.334 -0.803 -1.542 -1.36 -0.24", "Hf16 -0.699 2.819 -2.730 +2.64 -0.51", "Hf17 1.791 3.297 -0.590 +2.61 -0.54", "O18 -4.252 -1.162 -2.431 -1.29 -0.65"]}, "references": {"Sn_Hf(0)": "One Sn lies on a 7-fold site of Hf, with 7 O at 2.04 to 2.39 Å."}, "primitive_cell_Å": ["5.1136 0.0000 -0.0068", "0.0000 5.1816 0.0000", "-0.8647 0.0000 5.2237"], "supercell_matrix": [[-1, 2, -1], [1, 2, 1], [2, -1, -1]], "nearest_image_Å": 12.4}, "run_times": ["r²SCAN relaxation in VASP, with core levels and a triplet's single point, 2 runs (143 to 144 atoms): 728 to 1,025 s each on 16 vCPUs (AMD EPYC, Intel Xeon).", "r²SCAN relaxation of the perfect cell in VASP, with core levels and Bader charges (144 atoms): 341 s on 16 vCPUs (AMD EPYC).", "r²SCAN single point in VASP, and its Bader charges in critic2, 3 runs (143 to 144 atoms): 230 to 274 s each on 16 vCPUs (AMD EPYC).", "r²SCAN single points without a core hole and with each, in VASP, from a semilocal warm-up, 4 runs (143 to 144 atoms): 508 to 1,195 s each on 16 vCPUs (AMD EPYC, Intel Xeon).", "HSE06 single point without a core hole, in VASP, from a semilocal warm-up, 3 runs (143 to 144 atoms): 1,096 to 1,899 s each on 16 vCPUs (AMD EPYC, Intel Xeon).", "HSE06 single point with a core hole, in VASP, from a semilocal warm-up, 7 runs (143 to 144 atoms): 1,254 to 11,955 s each on 16 vCPUs (AMD EPYC, Intel Xeon).", "PBEsol single points without a core hole and with each, in VASP, from a semilocal warm-up, 4 runs (143 to 144 atoms): 199 to 780 s each on 16 vCPUs (AMD EPYC).", "PBEsol single point without a core hole, in VASP, from a semilocal warm-up (144 atoms): 222 s on 16 vCPUs (AMD EPYC)."]}